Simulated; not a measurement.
{"formula": "LaPt2", "space_group": "Fd-3m", "property": "surface energy and work function", "of": {"face": "(1 1 1)", "terminations": ["half a plane of La, with Pt at 0.56 Å beneath it as cut", "half a plane of La, with 3 Pt at 1.69 Å beneath it as cut"]}, "method": {"name": "r²SCAN on a slab", "program": "dft", "known_error": "In our r²SCAN tests, work functions were 0.2 eV too low on average and up to 0.7 (37 faces of 16 crystals), and five elements' mean surface energies within 21% of measurement; compounds' are untested."}, "notes": ["The surface stress is rough: in our test on one face of a metal, it went from 0.8 to 1.9 N/m with the mesh and the thickness.", "The cut leaves half of one plane on each side, and a face that ends in a whole plane can have very different values.", "The cut breaks 34.0 La–Pt (3.24 Å), 11.3 Pt–Pt (2.77 Å) and 7.5 La–La (3.39 Å) bonds per nm², for the two new faces together.", "The slab's two sides differ, so its energy and stress are their means, and any pair of numbers is in the order of the terminations.", "The slab is bare and stoichiometric. A learned potential (PET-OMat) chose its cut and starting positions, from which r²SCAN relaxed it, with its middle held. A reconstruction may have been missed, and no other thickness was tried.", "The values leave out spin–orbit coupling."], "caution": "Some of these results are doubtful; see the notes after them.", "values": {"mean_surface_energy_J_per_m2": 1.33, "work_function_eV": [3.15, 2.49], "mean_tensile_surface_stress_averaged_over_directions_N_per_m": 0.9, "outer_atoms_move_out_from_slab_middle_A": [{"La": -0.28}, {"La": -0.15}]}, "structure": {"origin_choice": 2, "cell": {"a": 7.823}, "sites": [["La", "8a", 0.125, 0.125, 0.125], ["Pt", "16d", 0.5, 0.5, 0.5]], "relaxed_in": "r²SCAN", "starting_structure": "a measured one from the Crystallography Open Database", "slab": {"atoms": 36, "thickness_A": 13.5, "surface_cell": {"a": 5.53, "b": 9.58, "gamma": 90.0}}}, "ground_state": {"method": "r²SCAN", "program": "dft", "energy_above_hull_meV_per_atom": 10, "magnetic_order": "none"}, "notes_on_the_results": {"notes": ["Relaxing moves Pt atoms by up to 1.5 Å, so the values are of a face that has rearranged, and may no longer end as it was cut.", "Another cut of this face gives 1.47 J/m², as the mean of its two sides.", "Another cut of this face gives 1.4 J/m²."]}, "run_times": {"this_property": ["The learned potential PET-OMat, first guess at the structure, which DFT may not use (6 atoms): 14 s on 4 vCPUs (AMD EPYC).", "The learned potential PET-OMat, screening and relaxations of candidate slabs, 3 runs (at most 112 atoms): from 40 s (1 face) to 3.9 min (7 faces) on 16 vCPUs, summing to 5.8 min.", "r²SCAN relaxation in a fixed cell, 7 runs (cell with vacuum): from 20 s (18 atoms, 49 k-points, 5 steps) to 2.4 min (36 atoms, 28 k-points, 7 steps) on 16 vCPUs, summing to 11 min.", "r²SCAN single point, 9 runs: from 20 s (12 atoms, 833 k-points) to 1.8 min (36 atoms, 60 k-points, cell with vacuum) on 16 vCPUs (AMD EPYC), summing to 8.3 min.", "r²SCAN single point, 2 runs (6 atoms): 54 s (1,500 k-points) and 96 s (1,680 k-points) on 4 vCPUs (AMD EPYC).", "Together these used 6.8 vCPU-hours.", "These runs were for 7 cuts of its faces together."]}}